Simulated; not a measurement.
{"formula": "Ag14ZnSn", "space_group": "Amm2", "property": "relaxed structure and formation energy", "method": {"name": "r²SCAN", "program": "dft", "known_error": "On alloys and other crystals with few anions or none in our tests, it missed measured formation enthalpies by 0.05 eV per atom and volumes by 1.5% on average. Its competing phases and elements may have used any of our builds. Put on one zero, their energies agreed within 0.13 meV per atom in nine of ten, but about one magnetic run in fifty ended in another state."}, "notes": ["A learned potential took the relaxation's first steps, and DFT finished it. No distortion of lower symmetry was looked for, except any that an order of spins or orbitals brings, so the crystal may be unstable against one.", "The values with spin–orbit coupling rest on a further run, with no atom moved. All the others leave it out.", "The hull is built from a list of measured and predicted phases of these elements, in the same method. Most of those were relaxed by a learned potential and then loosely by DFT, which in a few left the potential's cell as it was.", "In our tests the cohesive energies of 22 transition metals missed by 0.4 eV per atom on average, and a compound carries its elements' errors in proportion.", "The states at the Fermi level are averaged over about 0.1 eV.", "A label such as Ag1 counts that element's sites, in the structure's order.", "The formation energy is relative to fcc Ag, hcp Zn and grey Sn.", "Our list of phases has no other structure of this formula, so none was compared.", "r²SCAN puts grey tin, the reference for Sn, about 0.1 eV per atom too far below white tin, the metal (against the real difference in Mehl et al., arXiv:2010.07168). So a metal's formation energy can be about 0.1 eV too high for each Sn atom, as our fit to measured intermetallics also finds, with a wide scatter. That changes its energy above the hull only where elemental Sn is a competing phase."], "values": {"formation_energy_eV_per_atom": 0.014, "energy_above_hull_meV_per_atom": 21, "cohesive_energy_eV_per_atom": 2.79, "band_gap_eV": 0.0, "states_at_fermi_level_per_eV_per_atom": 0.29, "unenhanced_sommerfeld_coefficient_mJ_per_K2_per_mol_of_atoms": 0.68, "density_g_per_cm3": 10.05, "volume_Å3_per_atom": 17.49, "magnetic_order": "none", "formation_energy_with_spin_orbit_eV_per_atom": 0.015, "band_gap_with_spin_orbit_eV": 0.0, "states_at_fermi_level_with_spin_orbit_per_eV_per_atom": 0.29, "dimensions_of_bonding": 3, "is_polar": true, "nearest_neighbours_Å": {"Ag–Ag": 2.87, "Ag–Zn": 2.89, "Ag–Sn": 2.91}, "neighbours": {"Ag1, Ag2 and Ag5": "12 Ag at 2.87 to 2.93 Å [anticuboctahedron]", "Ag3": "11 Ag at 2.87 to 2.95 Å and 1 Sn at 2.95 Å [cuboctahedron]", "Ag4": "1 Zn at 2.89 Å and 11 Ag at 2.89 to 2.93 Å [cuboctahedron]", "Ag6": "8 Ag at 2.90 to 2.95 Å, 2 Sn at 2.91 and 2.92 Å and 2 Zn at 2.91 and 2.92 Å [anticuboctahedron]", "Ag7": "10 Ag at 2.87 to 2.96 Å, 1 Zn at 2.92 Å and 1 Sn at 2.94 Å [cuboctahedron]", "Zn": "10 Ag (2 at 2.89, 2 at 2.91 and 6 at 2.92 Å) and 2 Sn at 2.92 Å [anticuboctahedron]", "Sn": "10 Ag at 2.91 to 2.95 Å and 2 Zn at 2.92 Å [anticuboctahedron]"}, "lowest_mixture_of_other_formulas": [{"formula": "Ag", "share_of_atoms": 0.75}, {"formula": "Ag2Zn", "space_group": "P-62m", "share_of_atoms": 0.188, "formation_energy_eV_per_atom": -0.038, "structure_is_from": "Alexandria"}, {"formula": "Sn", "share_of_atoms": 0.062}], "energy_above_that_mixture_meV_per_atom": 21}, "structure": {"cell": {"a": 9.511, "b": 5.833, "c": 10.087}, "sites": [["Ag", "2a", 0, 0, 0], ["Ag", "2a", 0, 0, 0.5005], ["Ag", "4c", 0.2448, 0, 0.1665], ["Ag", "4c", 0.2513, 0, 0.6687], ["Ag", "4d", 0, 0.2487, 0.7505], ["Ag", "4e", 0.5, 0.2488, 0.0837], ["Ag", "8f", 0.2487, 0.2461, 0.9177], ["Zn", "2b", 0.5, 0, 0.8329], ["Sn", "2b", 0.5, 0, 0.3336]], "relaxed_in": "r²SCAN", "before_relaxation": {"source": "a calculated one from the Alexandria database", "space_group": "Amm2", "cell": {"a": 9.574, "b": 6.11, "c": 9.9}, "sites": [["Ag", "2a", 0, 0, 0], ["Ag", "2a", 0, 0, 0.4971], ["Ag", "4c", 0.2447, 0, 0.1744], ["Ag", "4c", 0.2508, 0, 0.6727], ["Ag", "4d", 0, 0.2469, 0.749], ["Ag", "4e", 0.5, 0.2467, 0.101], ["Ag", "8f", 0.2497, 0.243, 0.9234], ["Zn", "2b", 0.5, 0, 0.8492], ["Sn", "2b", 0.5, 0, 0.3535]]}}, "notes_on_the_results": {"notes": ["The relaxed crystal is itself among the listed phases, one from Alexandria.", "No lower state came from starting with parallel spins."]}, "run_times": {"relaxation_and_ground_state": ["The learned potential PET-MAD, first guess at the structure, which DFT may not use (16 atoms): 10 s on 4 vCPUs (AMD EPYC).", "r²SCAN single point, 2 runs (16 atoms): 38 s (120 k-points, light settings) and 41 s (32 k-points, spin-polarised) on 4 vCPUs (Intel Xeon).", "r²SCAN single point, 3 runs (16 atoms): from 9 s (120 k-points, spin-polarised, light settings) to 24 s (864 k-points) on 16 vCPUs, summing to 56 s.", "r²SCAN relaxation, 2 runs (16 atoms, 5 steps): 12 s (144 k-points) and 2.2 min (864 k-points) on 16 vCPUs.", "r²SCAN single point with band energies (16 atoms, 180 k-points, bands at 178 k-points): 22 s on 16 vCPUs (AMD EPYC).", "r²SCAN single point with density of states (16 atoms, 75 k-points, 600-point k-mesh for the density of states): 14 s on 16 vCPUs (AMD EPYC).", "r²SCAN+SOC single point with density of states (16 atoms, 75 k-points, 600-point k-mesh for the density of states): 2.1 min on 16 vCPUs (Intel Xeon).", "Together these used 1.7 vCPU-hours."]}}